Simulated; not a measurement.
{"material": "amorphous Si₈₈C₇H₅ at 2.243 g/cm³", "nominal_atomic_percent": {"C": 7.0, "H": 5.0, "Si": 88.0}, "how_its_cells_were_made": "Learned potentials (NEPs) cooled 6 melts of about 105 atoms (starting temperature 2200 to 2500 K) at 4.9 to 330 K/ps, at the stated density. Of several coolings of each, the amorphous one of lowest energy was annealed by the learned potential PET-MAD. The amorphous ones were 5 from NEP89 and 1 from the NEP fitted to PBEsol. VASP, in r²SCAN+rVV10 without spin, then relaxed each glass's atoms at 0 K. Springs hindered gas molecules from forming while it was hot. The density is an input. So fast a quench leaves far more dangling bonds than a real film has, and the composition may really crystallise or unmix.", "cell": "Number 4 of 6. One cell's values scatter about the glass's.", "atoms_in_the_cell": {"C": 7, "H": 6, "Si": 93}, "structure": {"method": "A learned potential's quench, last relaxed in r²SCAN+rVV10 by our DFT code.", "cubic_cell_side_angstrom": 12.6, "positions_angstrom": {"C": [[12.04, 2.45, 9.3], [11.16, 2.58, 11.93], [10.88, 5.38, 10.15], [0.96, 8.61, 7.36], [7.82, 5.67, 9.87], [12.34, 2.33, 7.99], [5.73, 5.47, 7.27]], "H": [[0.06, 3.21, 7.44], [11.04, 0.02, 8.07], [0.72, 7.54, 7.45], [11.61, 6.11, 9.78], [12.53, 6.3, 1.2], [1.41, 4.5, 8.75]], "Si": [[9.42, 5.31, 8.83], [3.33, 7.99, 2.08], [2.01, 8.83, 5.75], [11.39, 12.35, 2.19], [0.32, 2.84, 4.79], [3.76, 1.09, 3.41], [12.18, 8.66, 3.0], [11.29, 5.45, 1.17], [7.8, 7.6, 9.51], [1.93, 9.14, 8.96], [12.38, 5.19, 5.65], [11.46, 1.23, 10.56], [8.21, 11.06, 10.51], [12.24, 8.97, 0.56], [5.12, 6.53, 2.56], [6.29, 0.49, 5.34], [7.43, 1.15, 9.47], [11.08, 6.94, 4.4], [2.77, 10.67, 11.75], [4.58, 4.4, 1.71], [6.73, 11.74, 12.27], [3.85, 5.69, 7.04], [9.46, 1.91, 12.48], [11.98, 9.65, 7.21], [8.95, 3.55, 7.14], [3.47, 0.3, 8.9], [10.22, 8.52, 6.04], [2.63, 2.33, 5.15], [11.55, 10.83, 3.99], [5.45, 2.14, 6.81], [8.51, 8.09, 1.67], [5.72, 4.18, 5.81], [4.31, 4.07, 10.29], [4.27, 9.0, 8.41], [6.22, 1.29, 11.44], [6.15, 5.09, 9.09], [7.9, 10.02, 3.09], [10.14, 5.97, 11.84], [4.94, 10.31, 12.55], [3.08, 2.62, 1.87], [9.7, 1.59, 5.98], [2.38, 1.69, 12.41], [7.44, 12.03, 1.89], [3.96, 7.87, 6.37], [1.49, 8.66, 11.46], [7.01, 3.0, 8.29], [11.14, 10.08, 9.39], [4.74, 11.33, 5.63], [5.76, 9.77, 4.06], [4.31, 10.09, 2.21], [12.33, 11.69, 10.62], [9.71, 2.3, 3.65], [7.93, 4.62, 5.32], [3.52, 4.52, 4.94], [6.64, 3.25, 2.03], [2.84, 4.18, 8.49], [3.35, 4.98, 12.25], [9.36, 10.43, 4.89], [1.89, 11.38, 9.7], [1.27, 3.76, 12.03], [1.23, 3.71, 2.72], [11.88, 3.8, 10.59], [3.17, 2.06, 7.41], [5.49, 7.57, 9.73], [10.1, 8.26, 12.5], [6.13, 1.11, 3.07], [8.85, 7.28, 7.49], [2.72, 11.69, 2.83], [4.99, 11.21, 7.99], [9.66, 6.22, 2.69], [9.34, 9.07, 10.5], [9.34, 0.77, 1.93], [8.32, 12.21, 6.25], [1.64, 7.84, 3.65], [7.44, 3.07, 12.45], [5.61, 7.55, 4.71], [7.01, 6.51, 6.28], [5.23, 8.09, 11.94], [1.79, 12.12, 0.68], [12.26, 11.29, 0.33], [6.71, 6.91, 0.71], [12.07, 3.31, 0.85], [7.27, 11.69, 8.39], [7.86, 5.32, 11.75], [3.07, 7.28, 12.46], [11.91, 1.98, 2.83], [11.72, 0.86, 6.98], [4.07, 1.7, 10.76], [0.15, 11.58, 5.93], [1.54, 5.58, 4.13], [2.35, 11.09, 5.12], [8.47, 4.24, 3.16], [9.29, 0.5, 10.64]]}}, "density": {"method": "It's an input.", "g_per_cm3": 2.24}, "pressure": {"method": "The static pressure at that density, in r²SCAN+rVV10 by our DFT code.", "known_error": "It was within 1.5 GPa of VASP's in 19 films. It depends on the quench, and isn't a prediction of a deposited film's stress.", "gpa": -0.4}, "thermal_conductivity": {"method": "Calculated by the harmonic theory of Allen and Feldman, in r²SCAN+rVV10 without spin, by our plane-wave PAW DFT code. That relaxed the cell's atoms again at its volume, to 0.003 eV/Å, and found its force constants by perturbation theory, at 500 eV and the k-point (¼, ¼, ¼). They were interpolated to 4×4×4 wavevectors. The long-ranged forces of the Born charges are left out in this cell, where the filled and empty levels at that k-point, which may be a defect's, lie within 0.5 eV, and the levels there are smeared by 0.05 eV. A mode's diffusivity sums its couplings to the others by the heat flux, and we gave that sum's delta function a Gaussian's standard deviation of 1.1 meV, which is four spacings of the lower half of the modes. The modes have Bose–Einstein statistics, and the structure is frozen at every temperature. Anharmonicity, the long free paths of sound waves, any electrons' heat and a film's interfaces are left out.", "known_error": "It failed its check, and can read far too low. For 17 films of silicon nitride, silicon and carbon at room temperature, it gave a median 0.7 of the measured value, and 0.4 to 1.0 for eight in ten. It told them apart no better than one constant does. Hydrogenated silicon came out at a third of the measured value, and a bulk diamond-like carbon at under a tenth. Three carbon films read 0.8 to 1.5 at room temperature, and 0.4 to 0.9 at 100 K.", "cautions": ["Some of these results are doubtful; see the notes after them."], "at_300_k_w_per_m_k": 0.702, "along_x_y_and_z_at_300_k_w_per_m_k": [0.62, 0.701, 0.784], "by_temperature_w_per_m_k": {"100 K": 0.421, "150 K": 0.554, "200 K": 0.629, "250 K": 0.674, "300 K": 0.702, "400 K": 0.732, "500 K": 0.748, "600 K": 0.756}, "notes_on_the_results": {"cautions": ["In this cell, halving or doubling the Gaussian changes the value at 100 K by 16%."]}}, "run_times": ["r²SCAN+rVV10 relaxation, perturbation theory and Allen–Feldman sums in our DFT code (106 atoms): 1,785 s on 16 vCPUs (AMD EPYC)."]}